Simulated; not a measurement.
{"formula": "CdP4", "space_group": "P2_1/c", "property": "large polarons", "method": {"name": "r²SCAN, by Fröhlich's model and Feynman's solution of it, from the band masses, the Born charges and the vibrations at Γ", "program": "dft", "known_error": "In our tests on six simple semiconductors and halides, the electrons' coupling lay within 20% of the value that follows from measurements in five (listed by Devreese, arXiv:cond-mat/0004497) and was half of it in CuCl (whose measured phonon we took from memory), and holes, edges of d or f bands and compounds of Pb, Bi or Po weren't tested."}, "notes": ["Masses are in electron masses, at the polar phonons' energy from each band edge, and α is the Fröhlich coupling. The model leaves out short-range forces, which can trap a carrier whatever its α.", "Here k is in the reciprocal vectors of the cell that is given."], "caution": "Some of these results are doubtful; see the notes after them.", "values": {"electron_frohlich_coupling": null, "electron_polaron_binding_meV": null, "electron_polaron_mass_m_e": null, "hole_frohlich_coupling": null, "hole_polaron_binding_meV": null, "hole_polaron_mass_m_e": null, "mean_longitudinal_polar_phonon_meV": null}, "structure": {"cell": {"a": 5.289, "b": 5.176, "c": 7.66, "beta": 99.41}, "sites": [["Cd", "2a", 0, 0, 0], ["P", "4e", 0.2623, 0.2104, 0.7519], ["P", "4e", 0.3995, 0.602, 0.1003]], "relaxed_in": "r²SCAN", "starting_structure": "a measured one from the Crystallography Open Database"}, "ground_state": {"method": "r²SCAN", "program": "dft", "energy_above_hull_meV_per_atom": 0, "magnetic_order": "none"}, "notes_on_the_results": {"notes": ["A polar vibration is so soft that the coupling depends on small errors in the forces. The lowest polar one lies at 33 cm⁻¹, and its kinetic energy is 89% Cd and 11% P. Adding (2.5 meV)² to the square of each vibration's energy changes the coupling by more than our limit of 8%.", "ε∞ is 11.28 and ε₀ is 22.0, and 1/ε∞ − 1/ε₀, as a mean over directions, is 0.0428. The longitudinal polar modes that screen most lie between 5 and 20 meV. One mean stands for them only roughly. Of all this, only ε∞ counts as a value.", "Electrons, at a point near k = (0.11, 0, −0.21): the conductivity mass is 0.49, and α uses ⟨√m⟩² = 0.50. Summed over the polar modes, α is 1.10, and with a mean phonon of 11 meV the length √(ħ/2mω) is 26.0 Å. The polaron is bound by 12.5 meV, and its mass is 0.60. None of these numbers for the electrons counts as a value, since they rest on that soft vibration.", "Holes, at Γ: the conductivity mass is 0.23, and α uses ⟨√m⟩² = 0.25. Summed over the polar modes, α is 0.81, and with a mean phonon of 11 meV the length √(ħ/2mω) is 36.7 Å. The polaron is bound by 9.1 meV, and its mass is 0.27. By direction and band, the masses run from about 0.14 to 0.66 or more, so one mass stands for them only roughly. None of these numbers for the holes counts as a value, since they rest on that soft vibration.", "With so narrow a calculated gap, ε∞ and a light band's mass can be far off, and the polarons' values with them.", "The remaining notes are on the crystal's structure and ground state.", "At its size, the gap in r²SCAN is typically 20 to 40% too narrow, by our tests, and can be under half the real one."]}, "run_times": {"this_property": ["r²SCAN DFPT Γ-point phonons, permittivity and Born charges with their ground state (10 atoms, 120 k-points, 486-point k-mesh for the density and further k-points of its own for the field's response): 78 s on 16 vCPUs (AMD EPYC).", "r²SCAN DFPT Γ-point phonons with their ground state (10 atoms, 420 k-points): 64 s on 16 vCPUs (AMD EPYC).", "r²SCAN single point with band energies, 2 runs (10 atoms, 120 k-points): 8 s (bands at 197 k-points) and 8 s (bands at 105 k-points) on 16 vCPUs (AMD EPYC).", "r²SCAN single point with band energies, 4 runs (10 atoms, 120 k-points): from 10 s (bands at 1 k-point) to 11 s (bands at 15 k-points) on 4 vCPUs (AMD EPYC), summing to 42 s.", "Together these used 45 vCPU-minutes."]}}